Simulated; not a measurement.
{"formula": "ScMnCoGe2", "space_group": "I-4m2", "property": "optical response and colour of a metal", "method": {"name": "r²SCAN", "program": "dft", "known_error": "In our tests on 21 metals, its reflectance near 633 nm missed the measured one by 4 percentage points in the median, but by 19 to 28 in copper, TiN and AuAl₂, and in an earlier test by 38 in VN."}, "notes": ["The spectrum is that of independent particles, without local fields or spin–orbit coupling. The free electrons' damping isn't calculated, but taken as 0.1 eV. The transitions between bands are smeared by 0.1 eV, and their lifetimes, which would smooth peaks and dips, are left out.", "A reflectance is a flat surface's at normal incidence, and the colour is that of its mirror reflection in daylight. They and ε are means over polarisations. The film is free-standing and has that mean ε, and the sunlight is AM1.5G. The sphere is far smaller than the wavelength, and a value for a range is a mean over photon energy.", "These are the figures of the magnetic order that is given, and can change much with that order. The plasma energy and colour can be far off if the moments are false.", "The lowest plasmon is taken as the first energy at which ε₁ rises through zero with an ε₂ under 2, or under 5 if that zero is sharp. The strongest peak of energy loss can lie far higher. Over 8 eV ε₁ often grazes zero, so the plasmon can be many eV wide, and another zero could have counted. Its energy hasn't been tested against measurement.", "The remaining notes are on the crystal's structure and ground state.", "r²SCAN puts the magnetic metals Cr, Fe and Co too low in energy beside many of their compounds, so one that has been made can seem unstable, most of all where that element is among its competing phases.", "r²SCAN can give a metal moments that are too large, or that the real one lacks, and can choose the wrong order."], "structure": {"cell": {"a": 3.815, "c": 10.616}, "sites": [["Sc", "2a", 0, 0, 0], ["Mn", "2c", 0, 0.5, 0.25], ["Co", "2d", 0, 0.5, 0.75], ["Ge", "4e", 0, 0, 0.3868]], "relaxed_in": "r²SCAN", "starting_structure": "a calculated one from the Alexandria database"}, "values": {"unscreened_plasma_energy_of_free_electrons_eV": 3.56, "least_unscreened_plasma_energy_over_polarisations_eV": 3.09, "polarisation_of_plasmon_and_onset": "along c", "lowest_plasmon_eV": 16.82, "interband_onset_eV": null, "reflectance_percent": {"450 nm": 44, "550 nm": 47, "633 nm": 50, "650 nm": 51}, "permittivity_at_633_nm": {"ε1": 2.0, "ε2": 18}, "interband_ε2": {"0.5 eV": 34, "0.75 eV": 29, "1 eV": 36, "1.25 eV": 26, "1.5 eV": 19, "2 eV": 17, "3 eV": 12, "5 eV": 8.8}, "colour_CIELAB": {"L*": 75, "a*": 0, "b*": 3, "C*": 3}, "sunlight_absorbed_by_an_opaque_piece_percent": 47, "daylight_through_a_10_nm_film_percent": 28, "width_of_hyperbolic_range_eV": 0.0, "absorption_of_a_small_sphere_in_water_um2_per_um3": {"400 to 700 nm": 16, "700 to 1350 nm": 5.7}, "mean_interband_ε2_from_800_to_2500_nm": 29}, "ground_state": {"method": "r²SCAN", "program": "dft", "energy_above_hull_meV_per_atom": 55, "magnetic_order": "ferromagnetic"}, "notes_on_the_results": {"notes": ["The free electrons' plasma energy is 3.56 eV (3.1 across c and 4.4 along c). The plasmon is given for light polarised along c, where the crystal conducts best. That polarisation's ε₁ first rises through zero at 0.91 eV, but with an ε₂ of 34 that is too damped to count as a plasmon. The lowest zero that is sharp, or has little loss, is the plasmon at 16.82 eV.", "Up to 8 eV, the mean ε₂ of the transitions between bands has a local peak of 37 at 1.0 eV. For light polarised along c, the ε₂ of the transitions between bands is already over 1 at 0.3 eV, the lowest energy that is looked at, so no onset is given. A clear window, in which it stays under 1 just above the plasmon, is looked for only where the plasmon lies under 5 eV.", "At 633 nm, by axis, ε is 3.2 + 18i across c and −0.37 + 17i along c.", "The absorption of a small sphere of it in water has no strong, clear peak between 0.5 and 5 eV, but rises to 49 μm² per μm³ by 5 eV. The sphere's plasmon needs ε₁ near −3.5 and a small ε₂.", "From 4.51 eV to 5.53 eV, ε₁ is negative for one polarisation and positive for another, and that is the widest of several such stretches. But to count as hyperbolic it has to be larger in size than ε₂ in both, and no such range is 0.05 eV wide. Within that stretch it comes nearest at 5.04 eV, where ε is 1.8 + 8.7i across c and −2.7 + 9.1i along c."]}, "run_times": {"this_property": ["r²SCAN single point with independent-particle optics (5 atoms, 2,304 k-points, 1,152-point k-mesh for the optics, 79 bands, k·p interpolation between the k-points, spin-polarised): 2.9 min on 4 vCPUs (Intel Xeon)."]}}